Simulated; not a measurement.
{"formula": "NaBiF6", "space_group": "R-3", "property": "band gap", "method": {"name": "HSE06, without phonons or spin–orbit coupling, but for the values that name the coupling", "program": "dft", "known_error": "In our tests on ten ionic halides to which it gave 4 to 6 eV, HSE06 was 1.1 to 2.6 eV narrower than the measured band gap."}, "notes": ["The change that spin–orbit coupling makes to the gap is from HSE06 made self-consistent with it.", "Coordinates of k are in the reciprocal axes of the conventional cell."], "structure": {"cell": {"a": 5.311, "c": 15.367}, "sites": [["Na", "3a", 0, 0, 0], ["Bi", "3b", 0, 0, 0.5], ["F", "18f", 0.0118, 0.3121, 0.5761]], "relaxed_in": "r²SCAN", "starting_structure": "a calculated one from the Materials Project"}, "values": {"band_gap_eV": 5.37, "gap_type": "indirect, but nearly direct", "valence_top_at": "zone-boundary point k = (0, 0, 1.5)", "conduction_bottom_at": "Γ", "least_direct_gap_eV": 5.39, "least_direct_gap_at": "Γ", "band_gap_with_spin_orbit_eV": 5.39, "least_direct_gap_with_spin_orbit_eV": 5.41}, "ground_state": {"method": "r²SCAN", "program": "dft", "energy_above_hull_meV_per_atom": 0, "band_gap_eV": 3.92, "band_gap_with_spin_orbit_eV": 3.94, "magnetic_order": "none"}, "run_times": {"this_property": ["HSE06 single point with band energies (8 atoms, 50 k-points, bands at 4 k-points): 10 s on 16 vCPUs (AMD EPYC).", "HSE06 single point (8 atoms, 50 k-points): 6 s on 16 vCPUs (AMD EPYC).", "HSE06+SOC single point (8 atoms, 50 k-points): 23 s on 16 vCPUs (AMD EPYC).", "Together these used 10 vCPU-minutes."]}}